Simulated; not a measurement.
{"formula": "FrAlO2", "space_group": "Fd-3m", "property": "spin–orbit splittings at the band edges", "method": {"name": "r²SCAN with spin–orbit coupling", "program": "dft", "known_error": "In our tests on 11 semiconductors with no atom heavier than tellurium, r²SCAN's split-off energies were typically 5% under the measured ones (in Carrier and Wei, arXiv:cond-mat/0403409), while its gaps are usually too narrow, and its spin splittings have had only one test against measurement (Sakano et al., arXiv:1205.3005)."}, "notes": ["The bands, and so the gap, were made self-consistent with spin–orbit coupling, with no atom moved.", "The crystal has an inversion, which with time reversal keeps every level twofold, so no band's spins are split.", "The remaining notes are on the crystal's structure and ground state.", "Nearly all the compounds of Fr from which the hull is built are copies of like elements' compounds, so a missing competing phase is likelier than usual.", "The gap in r²SCAN is typically 20 to 30% too narrow, by our tests."], "structure": {"origin_choice": 2, "cell": {"a": 8.198}, "sites": [["Fr", "8a", 0.125, 0.125, 0.125], ["Al", "8b", 0.375, 0.375, 0.375], ["O", "16d", 0.5, 0.5, 0.5]], "relaxed_in": "r²SCAN", "starting_structure": "a guess, made by putting other elements into another crystal's structure, with its cell estimated from like compounds, by learned potentials and a fit to DFT's volumes"}, "values": {"r²SCAN_gap_without_the_coupling_eV": 4.88, "r²SCAN_gap_with_the_coupling_eV": 4.91, "valence_top_at": "L", "conduction_bottom_at": "Γ", "valence_spin_splitting_meV": 0, "valence_spin_splitting_coefficient_α_eV_Å": 0, "conduction_spin_splitting_meV": 0, "conduction_spin_splitting_coefficient_α_eV_Å": 0}, "ground_state": {"method": "r²SCAN", "program": "dft", "energy_above_hull_meV_per_atom": 0, "magnetic_order": "none"}, "notes_on_the_results": {"notes": ["Without the coupling, neither edge is a threefold level that lies clear of the other bands, so no split-off energy is given."]}, "run_times": {"this_property": ["r²SCAN+SOC single point with band energies (8 atoms, 4×4×4 k-mesh, with a search for the band edges over many further k-points): 9 s on 16 vCPUs (AMD EPYC)."]}}